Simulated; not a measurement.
{"formula": "Cs2CaCdBr6", "space_group": "P-3m1", "property": "refractive index and optical absorption", "method": {"name": "r²SCAN+rVV10 by independent particles, moved to HSE06's gap, without excitons, local fields, phonons or spin–orbit coupling", "program": "dft", "known_error": "In our tests on 54 crystals with direct gaps over 1.2 eV, it missed the refractive index measured below the gap by 3% on average, while Abbe numbers were about a quarter too high, and absorption near the edge was often only half the measured."}, "notes": ["The onsets rest on HSE06's gap, which is too narrow in such halides, and leave out excitons, which lower a real edge and so take back part of that error. In our tests on five, that gap lay from 1.5 eV under the measured edge of absorption to 0.3 above it.", "The remaining notes are on the crystal's structure and ground state.", "The gap of a halide in r²SCAN+rVV10 is typically 25 to 35% too narrow, by our tests."], "caution": "Some of these results are doubtful; see the notes after them.", "values": {"refractive_index_at_long_wavelengths": 1.8, "electronic_permittivity": 3.24, "refractive_index_at_589_nm": 1.84, "birefringence_at_long_wavelengths": 0.002, "birefringence_at_589_nm": 0.0, "abbe_number": 31, "onset_of_direct_absorption_at_1_per_μm_eV": 4.66, "onset_above_band_gap_eV": 0.22, "onset_of_direct_absorption_at_10_per_μm_eV": 5.26, "direct_absorption_at_589_nm_per_μm": 0, "efficiency_of_an_ideal_solar_cell_0.5_μm_thick_by_direct_absorption_percent": 0.0}, "structure": {"cell": {"a": 7.689, "c": 6.783}, "sites": [["Cs", "2d", "1/3", "2/3", 0.2634], ["Ca", "1a", 0, 0, 0], ["Cd", "1b", 0, 0, 0.5], ["Br", "6i", 0.169, 0.831, 0.7413]], "relaxed_in": "r²SCAN+rVV10", "starting_structure": "a calculated one from the Alexandria database"}, "ground_state": {"method": "r²SCAN+rVV10", "program": "dft", "energy_above_hull_meV_per_atom": 9, "magnetic_order": "none"}, "notes_on_the_results": {"notes": ["Every transition is moved up by 0.65 eV, which makes the least direct gap 4.48 eV, as in HSE06. The band gap in HSE06 is 4.43 eV, and without phonons nothing is absorbed between the two.", "The transition across r²SCAN+rVV10's least direct gap, at Γ, is forbidden or nearly so: its Kane energy 2|p|²/m is under 0.01 eV. The first transition at that point whose mean Kane energy is 1 eV or more lies 0.17 eV higher.", "Some polarisation reaches 1 per μm at 4.64 eV, and at 4.98 eV all of them do, a spread of 0.33 eV. By axis, it is first reached at 4.64 eV across c and 4.98 eV along c.", "Up to 11 eV, the mean ε₂, smoothed by 0.1 eV, has peaks of 1.2 at 5.7 eV, 6.0 at 7.2 eV and 4.4 at 8.9 eV.", "Spin–orbit coupling, which is left out, narrows the least direct gap by 0.12 eV, and may move the onsets by as much."]}, "run_times": {"this_property": ["HSE06 single point with band energies (10 atoms, 18 k-points, bands at 3 k-points): 26 s on 16 vCPUs (Intel Xeon).", "r²SCAN+rVV10 single point with independent-particle optics (10 atoms, 4×4×4 k-mesh, 110 bands, k·p interpolation between the k-points): 41 s on 4 vCPUs (Intel Xeon).", "r²SCAN+rVV10 single point with independent-particle optics (10 atoms, 4×4×4 k-mesh, 1 k-point for the optics, 34 empty bands): 22 s on 4 vCPUs (Intel Xeon).", "Together these used 11 vCPU-minutes."]}}